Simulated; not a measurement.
{"formula": "AgCdScCl6", "space_group": "P-31c", "property": "effective masses", "method": {"name": "r²SCAN+rVV10 without spin–orbit coupling or phonons, as the bare bands' conductivity masses, averaged over each edge's carriers at 300 K", "program": "The DFT code and BoltzTraP2 26.3.1"}, "notes": ["A carrier's mass is the harmonic mean over directions.", "The distance to the next band is the least at one k-point, among the states within 0.1 eV of the edge.", "Coordinates of k are in the reciprocal axes of the conventional cell.", "The remaining notes are on the crystal's structure and ground state.", "r²SCAN+rVV10 puts Cu's and Ag's filled d levels too high, so such a compound's gap is typically 1 to 2 eV too narrow, and can close."], "caution": "Some of these results are doubtful; see the notes after them.", "structure": {"cell": {"a": 6.504, "c": 11.801}, "sites": [["Ag", "2b", 0, 0, 0], ["Cd", "2c", "1/3", "2/3", 0.25], ["Sc", "2d", "2/3", "1/3", 0.25], ["Cl", "12i", 0.0153, 0.3584, 0.628]], "relaxed_in": "r²SCAN+rVV10", "starting_structure": "a calculated one from the Alexandria database"}, "values": {"electron_mass_mₑ": 4.0, "electron_masses_by_direction_mₑ": {"in the ab plane": 3.3, "along c": 7.2}, "electron_density_of_states_mass_mₑ": 10, "effective_density_of_conduction_states_at_300_K_per_cm3": 8e+20, "conduction_bottom_at": "near k = (0.33, 0.33, 0.38)", "distance_to_the_next_conduction_band_eV": 0.0, "hole_mass_mₑ": 2.5, "hole_masses_by_direction_mₑ": {"in the ab plane": 2.7, "along c": 2.2}, "hole_density_of_states_mass_mₑ": 7.5, "effective_density_of_valence_states_at_300_K_per_cm3": 5.2e+20, "valence_top_at": "M", "distance_to_the_next_valence_band_eV": 0.0}, "ground_state": {"method": "r²SCAN+rVV10", "program": "dft", "energy_above_hull_meV_per_atom": 12, "magnetic_order": "none"}, "notes_on_the_results": {"notes": ["HSE06 puts the conduction bottom at Γ, so the electrons' masses may differ from these."], "on_the_method": {"known_error": "We have no test on bands as narrow as its electrons', whose masses depend strongly on the functional, and whose real carriers often hop as small polarons, while in our tests the holes' masses of nine semiconductors were 13% off HSE06's."}}, "run_times": {"this_property": ["r²SCAN+rVV10 single point with band energies, 5 runs (18 atoms, 32 k-points): from 8 s (bands at 24 k-points) to 56 s (bands at 320 k-points) on 16 vCPUs, summing to 2.3 min.", "r²SCAN+rVV10 single point with band energies, 2 runs (18 atoms, 32 k-points): 9 s (bands at 1 k-point) and 19 s (bands at 11 k-points) on 4 vCPUs (AMD EPYC).", "BoltzTraP2, band interpolation and Boltzmann transport (18 atoms, 11 bands, 412 irreducible k-points): 20 s on 4 vCPUs (AMD EPYC).", "Together these used 39 vCPU-minutes."]}}